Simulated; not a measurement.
{"formula": "Sc3Pd12Sb", "space_group": "P4/mmm", "property": "Bader charges", "method": {"name": "r²SCAN, with Bader's analysis of the density", "program": "our DFT code", "known_error": "In our tests on over 100 crystals, our DFT code's and VASP's mean charges of an element differed by 0.01 e in the median, and by about 0.3 e at most, in perchlorates, where our DFT code's match a calculation with all the electrons."}, "notes": ["Sites are numbered by element in the order of the structure's list, and are given only where an element's atoms differ by 0.05 e or more.", "A Bader charge is not an oxidation state: in a salt it's usually smaller, and in an alloy it also counts how the atoms share the space.", "Our own script averages the atoms' charges, and gives any maximum of the density on a bond between two like atoms of a non-metal or metalloid to those atoms.", "Electrons between the atoms, as in an electride, count as an atom's unless the density has a maximum there.", "The values leave out spin–orbit coupling."], "structure": {"cell": {"a": 3.989, "c": 15.896}, "sites": [["Sc", "1a", 0, 0, 0], ["Sc", "2g", 0, 0, 0.2459], ["Pd", "1c", 0.5, 0.5, 0], ["Pd", "1d", 0.5, 0.5, 0.5], ["Pd", "2h", 0.5, 0.5, 0.2509], ["Pd", "4i", 0, 0.5, 0.1247], ["Pd", "4i", 0, 0.5, 0.3744], ["Sb", "1b", 0, 0, 0.5]], "relaxed_in": "r²SCAN", "starting_structure": "a calculated one from the Alexandria database"}, "values": {"mean_charges_e": {"Sc": 1.67, "Pd": -0.47, "Sb": 0.68}, "charges_of_unlike_sites_e": {"Pd1": -0.56, "Pd2": -0.24, "Pd3": -0.54, "Pd4": -0.57, "Pd5": -0.38}, "mean_basin_volumes_Å3": {"Sc": 9.9, "Pd": 17.2, "Sb": 16.8}}, "ground_state": {"method": "r²SCAN", "program": "our DFT code", "energy_above_hull_meV_per_atom": 3, "magnetic_order": "none"}, "run_times": {"this_property": ["Our DFT code, r²SCAN single point with Bader charges (16 atoms, 864 k-points): 26 s on 16 vCPUs (AMD EPYC)."]}}